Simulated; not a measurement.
{"fragment": "cyclo[C(CH2CH3)(SiCl3)CHCHCHCH]", "formula": "SiC7H9Cl3", "face": "NiSi(010)", "about": "Part of a network of reactions for the thermal atomic layer deposition of NiSi on itself. The slab was cut from the crystal at rev-vdW-DF2's lattice (a = 5.156, b = 3.364, c = 5.600 Å), and is 6.7 Å thick, with its lowest 40% of atoms held and Ni and Si outermost. In rev-vdW-DF2 its surface energy is 16% above that of the lowest face that was tried, (111), at chemical potentials midway between those of the film's equilibria with its two neighbouring solids. In rev-vdW-DF2's tests of this slab with Cl, CO and an adatom, a finer k-mesh than the energies' moved an energy of adsorption by up to 0.01 eV (0.9%), a wider cell (where the site was the same) by 0.05 eV (3.9%), and more held layers by 0.03 eV (2.3%), where the percentages are of those energies' mean size. Large adsorbates in the wide cell also shift the top atoms sideways, by up to 0.5 Å, which those tests don't cover. ", "method": "Plane-wave PAW DFT. rev-vdW-DF2 made the structures and vibrations, from starts that learned potentials proposed, and r²SCAN+rVV10, optB88-vdW and RPBE are single points on those structures. optB88-vdW is close kin to rev-vdW-DF2, so their agreement shows little, and RPBE has no dispersion, so it binds large fragments too weakly. A star marks what is adsorbed. Each fragment is alone in its cell on a clean face, where a film that grows is crowded and rough. Energies are electronic, with no zero-point energy unless they say so. The slab is Ni60Si60, with its lowest 48 atoms held, in a cell of 1.73 nm² by 25 Å, with a dipole correction. Its k-mesh is 2×2 shifted for structures and 3×3 shifted for energies, which are extrapolated from a Gaussian smearing of 0.2 eV. Each energy had a search for lower electronic states. rev-vdW-DF2's also tested for a magnet, and the other methods have spin only where it found one. Free molecules and solids were relaxed in rev-vdW-DF2 too, in cells and meshes of their own, and each method has one cutoff for them and the slab. Atoms count as bonded within 1.22 times the sum of their covalent radii plus 0.1 Å, and hollows of different stacking aren't told apart. Wavenumbers are with the slab held still, so by the reduced mass the stretch of a bond to one of its atoms is too low, by up to about half where that atom is much the lighter.", "search": "The learned potential PET-MAD relaxed 112 starts, which were made by bringing the free molecule down onto the face, so a form that lies behind a barrier isn't among them. It then tried 96 changes to the lowest. Another learned potential relaxed 144 more starts. DFT relaxed 4 of the proposed structures.", "known_errors": ["Against 9 binding energies of H, O and small molecules on Ru, Rh and Ir, derived from measurements, the mean absolute error was 0.33 eV (29% of the mean size) in rev-vdW-DF2, 0.49 (43%) in r²SCAN+rVV10, 0.33 (29%) in optB88-vdW and 0.29 (25%) in RPBE. In rev-vdW-DF2, all of them were too strong. RPBE's error is mostly that of NH₃ and two alkanes, which it binds too weakly or not at all. In rev-vdW-DF2, 7 differences between them of over 0.2 eV (0.61 on average) were 25% off, and 100% had the right sign. So rev-vdW-DF2 missed our pass mark (0.2 eV and 25%, with differences under 50% off and 85% right in sign). Trends between faces are barely tested. No measured case had a halogen, a precursor or a large ligand, or was on Mo or a compound.", "A random 75 early fragments were searched again, about three times as hard and from another seed. In rev-vdW-DF2 that found a state over 0.1 eV lower (3% of a mean formation energy) in 6 of them, by at most 0.8 eV. The larger ones among them had had about 50 to 65 starts on PET-MAD, where later ones have 112."], "adsorption_energy_eV": {"reaction": "cyclo[C(CH2CH3)(SiCl3)CHCHCHCH](g) → cyclo[C(CH2CH3)(SiCl3)CHCHCHCH]*", "rev-vdW-DF2": -2.14, "r²SCAN+rVV10": -2.5, "optB88-vdW": -2.11, "RPBE": -0.43, "range": "2.07 eV, 115% of their mean size (0.39 eV without RPBE)", "signs": "agree"}, "formation_energy_eV": {"reaction": "7 CH4(g) + SiH4(g) + 3 HCl(g) → cyclo[C(CH2CH3)(SiCl3)CHCHCHCH]* + 13 H2(g)", "rev-vdW-DF2": 2.51, "r²SCAN+rVV10": 2.97, "optB88-vdW": 2.4, "RPBE": 5.77, "range": "3.37 eV, 99% of their mean size (0.57 eV without RPBE)", "signs": "agree"}, "desorption": {"about": "Whole, by detailed balance with an ideal gas, assuming that every collision sticks with no barrier, on 15 sites a nm². It may react sooner. The adsorbate's atoms vibrate harmonically on a rigid slab, with imaginary modes and those under 50 cm⁻¹ raised to that, which understates the entropy of what is loosely bound.", "°C": [200, 300, 400], "rev-vdW-DF2_zero_point_change_on_adsorbing_eV": 0.01, "free_energy_of_adsorption_at_10_Pa_eV": {"rev-vdW-DF2": [-0.56, -0.24, 0.08], "r²SCAN+rVV10": [-0.93, -0.6, -0.28], "optB88-vdW": [-0.54, -0.21, 0.11]}, "log10_rate_constant_per_s": {"rev-vdW-DF2": [-2.3, 1.6, 4.3], "r²SCAN+rVV10": [-6.1, -1.6, 1.6], "optB88-vdW": [-2.0, 1.8, 4.5], "range": [4.1, 3.4, 2.9]}, "unbound_at_this_structure_or_too_weakly_bound_for_a_rate_in": ["RPBE"]}, "in_rev-vdW-DF2": {"bonded": "C to 1 Si (×2); C to 1 Ni (×2)", "bonds_to_the_slab_Å": {"C13–Si(s)": [1.96], "C15–Si(s)": [1.94], "C17–Ni(s)": [2.16], "C19–Ni(s)": [2.22]}, "own_bonds_Å": {"C1–C5": 1.53, "C5–C8": 1.54, "C8–Si9": 1.94, "Si9–Cl10": 2.06, "Si9–Cl11": 2.06, "Si9–Cl12": 2.06, "C8–C13": 1.55, "C13–C15": 1.55, "C15–C17": 1.52, "C8–C19": 1.51, "C17–C19": 1.39}, "bader_charge_e": -1.27, "bader_charges_e": {"C1": 0.02, "C5": 0.02, "C8": -0.6, "Si9": 2.72, "Cl10": -0.73, "Cl11": -0.73, "Cl12": -0.73, "C13": -0.57, "C15": -0.61, "C17": -0.11, "C19": -0.11}, "work_function_eV": {"clean": 5.02, "with_it": 4.92}, "d_band_centre_of_the_bonded_atoms_when_clean_eV": -1.77, "largest_move_of_a_slab_atom_Å": 0.34, "wavenumbers_cm-1": "16 29 40 65 96 103 122 156 171 174 196 219 225 239 277 307 316 388 426 464 522 555 565 577 664 707 750 759 789 824 882 894 933 954 979 1027 1059 1081 1093 1097 1122 1160 1188 1253 1288 1313 1361 1410 1414 1438 1447 2813 2870 2928 2936 2997 3007 3026 3059 3087", "poses_and_their_eV_above_it_on_the_structures_mesh": [["C to 1 Si (×2); C to 1 Ni (×2)", 0.0], ["C to 1 Si (×2); C to 1 Ni (×2)", 0.04]], "structure_Å": "C1 0.00 0.00 3.27; H2 -0.79 -0.02 2.50; H3 -0.46 -0.24 4.23; H4 0.38 1.03 3.32; C5 1.13 -0.96 2.90; H6 1.53 -0.66 1.91; H7 1.98 -0.84 3.60; C8 0.73 -2.45 2.81; Si9 1.03 -3.20 4.57; Cl10 3.03 -3.68 4.74; Cl11 -0.08 -4.88 5.00; Cl12 0.62 -1.88 6.10; C13 1.52 -3.29 1.77; H14 2.59 -3.44 2.00; C15 0.70 -4.61 1.66; H16 0.93 -5.28 2.51; C17 -0.70 -4.07 1.81; H18 -1.57 -4.73 1.88; C19 -0.69 -2.80 2.39; H20 -1.56 -2.34 2.84; Si(s) 1.18 -2.47 0.03; Si(s) 1.01 -5.69 0.08; Ni(s) -1.12 -2.67 0.22"}, "run_times": ["a search for a fragment's poses with the learned potential PET-MAD (140 atoms): 1,413 s on 16 vCPUs (AMD EPYC).", "relaxations with a learned potential, and not DFT (140 atoms): 41 s on one shared H100.", "rev-vdW-DF2 relaxation of a slab, 5 runs (120 to 140 atoms): 128 to 1,998 s each on 16 vCPUs (AMD EPYC, Intel Xeon).", "rev-vdW-DF2 single point on a slab, with a search for lower electronic states, 3 runs (120 to 140 atoms): 95 to 746 s each on 16 vCPUs (AMD EPYC, Intel Xeon).", "r²SCAN+rVV10 single point on a slab, with a search for lower electronic states, 2 runs (120 to 140 atoms): 450 to 472 s each on 16 vCPUs (AMD EPYC, Intel Xeon).", "optB88-vdW single point on a slab, with a search for lower electronic states, 2 runs (120 to 140 atoms): 124 to 536 s each on 16 vCPUs (AMD EPYC, Intel Xeon).", "RPBE single point on a slab, with a search for lower electronic states, 2 runs (120 to 140 atoms): 119 to 164 s each on 16 vCPUs (Intel Xeon).", "rev-vdW-DF2 force constants of an adsorbate by finite differences in the DFT code, 4 runs (140 atoms): 812 to 1,064 s each on 16 vCPUs (AMD EPYC)."]}